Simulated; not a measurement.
{"formula": "La2PdPtAl2", "space_group": "Pmc2_1", "property": "electric field gradients and quadrupole couplings", "method": {"name": "r²SCAN", "program": "our DFT code", "known_error": "These runs use's own PAW data, which differ from the ground state's."}, "notes": ["The gradients are for atoms at rest. Vzz is the tensor's principal value of largest size. A coupling is the size of eQVzz/h, for the isotope's tabulated quadrupole moment Q (Stone, IAEA, INDC(NDS)-0833, 2021). A site's number counts its element's sites in the structure's order.", "Spin–orbit coupling is left out, which can move the gradients at and beside Pt. In our tests it moved some heavy elements' by next to nothing, and Bi's in Bi₂Se₃ by over half.", "We haven't compared a gradient at Pt with measurement, so the known error doesn't cover it."], "caution": "Some of these results are doubtful; see the notes after them.", "values": {"sites": {"La1": {"Vzz_1e21_V_per_m2": 13.2, "asymmetry": 0.12, "isotope": "139La", "quadrupole_coupling_size_MHz": 65.8, "highest_NQR_line_MHz": 14.1}, "La2": {"Vzz_1e21_V_per_m2": 8.36, "asymmetry": 0.02, "isotope": "139La", "quadrupole_coupling_size_MHz": 41.6, "highest_NQR_line_MHz": 8.92}, "Pd": {"Vzz_1e21_V_per_m2": 16.0, "asymmetry": 0.02, "isotope": "105Pd", "quadrupole_coupling_size_MHz": 255, "highest_NQR_line_MHz": 76.4}, "Pt": {"Vzz_1e21_V_per_m2": 39.1, "asymmetry": 0.12, "Vzz_axis": "at 53° to its shortest bond (to Al)"}, "Al1": {"Vzz_1e21_V_per_m2": -1.28, "asymmetry": 0.16, "isotope": "27Al", "quadrupole_coupling_size_MHz": 4.52, "highest_NQR_line_MHz": 1.35}, "Al2": {"Vzz_1e21_V_per_m2": -1.38, "asymmetry": 0.92, "isotope": "27Al", "quadrupole_coupling_size_MHz": 4.9, "highest_NQR_line_MHz": 1.31}}}, "structure": {"cell": {"a": 4.591, "b": 7.827, "c": 7.305}, "sites": [["La", "2a", 0, 0.0799, 0], ["La", "2b", 0.5, 0.4269, 0.0838], ["Pd", "2a", 0, 0.3686, 0.7532], ["Pt", "2b", 0.5, 0.1315, 0.3285], ["Al", "2a", 0, 0.3106, 0.4028], ["Al", "2b", 0.5, 0.1794, 0.6784]], "relaxed_in": "r²SCAN", "starting_structure": "a guess, made by putting other elements into another crystal's structure, and relaxing or resizing it with learned potentials"}, "ground_state": {"method": "r²SCAN", "program": "our DFT code", "energy_above_hull_meV_per_atom": 0, "magnetic_order": "none"}, "notes_on_the_results": {"notes": ["Among the atoms of Pt, Vzz lies along 2 different directions.", "By Löwdin's projections in our DFT code, Pt's d orbitals hold 8.97 electrons, and dxy + dx²−y² − (dxz + dyz)/2 − dz² is +0.01, with z along the axis of Vzz. These counts move charge from anions to cations, so they compare only between sites with like neighbours, and to about 0.03 electron. A positive imbalance makes Vzz more positive, but uneven p orbitals, which aren't counted, often outweigh it.", "The gradient at Pd and Pt is what is left of large parts that cancel. In our repeats of gradients over 0.3 × 10²¹ V/m² that passed our other checks, our DFT code's and VASP's sizes differed by over a quarter at 3 of 36 sites of Pd.", "At La1, La2, Pd, Al1 and Al2, a coarser mesh of k-points may change the gradient by up to a quarter, or by 0.04 × 10²¹ V/m² where it is small.", "Where the asymmetry is near 1, Vzz's sign and axis say little."]}, "run_times": {"this_property": ["Our DFT code, r²SCAN single point with electric field gradients (12 atoms, 672 k-points): 2.0 min on 4 vCPUs (Intel Xeon).", "Our DFT code, r²SCAN single point with electric field gradients on a coarser k-mesh as a check (12 atoms, 320 k-points): 1.8 min on 4 vCPUs (Intel Xeon).", "Our DFT code, r²SCAN single point (12 atoms, 320 k-points): 64 s on 4 vCPUs (AMD EPYC).", "Together these used 19 vCPU-minutes."]}}